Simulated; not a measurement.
{"material": "CuGa₂ on GaAs(110)", "family": "metallic compounds on III–V and II–VI semiconductors", "design": {"semiconductor": "GaAs", "face": "(110)", "contact": "CuGa2"}, "name": "CuGa₂ on GaAs(110)", "semiconductor": "GaAs", "semiconductor_face": "(110)", "contact": "CuGa2", "contact_structure": "relaxed from COD 1524302", "contact_space_group": "P4/mmm", "spin": "none, so any magnetic order is left out", "terminating_element": null, "segregated_element": null, "method": "Periodic cells of alternating semiconductor and contact, each with two interfaces and its own orientation of the contact, which takes the strain. The learned potential PET-MAD chose each cell's endings and arrangement. Our DFT code then relaxed all but the semiconductor's middle in r²SCAN (PAW, 480 eV). A barrier joins r²SCAN's Fermi level to the bulk's HSE06 band edges through the electrostatic potential in that middle, with spin–orbit coupling in the valence edge. It and the interface energy are means of the cell's two interfaces. The interface energy is against the bulk semiconductor and the strained contact, whose strain energy is the learned potential's, at the chemical potentials given, and against the pure element for any added atoms. A relaxation has settled once its forces are under 0.12 eV/Å and the next step promises under 0.03 eV, or once they are under 0.35 eV/Å and two steps have gained under 0.03 eV.", "check_against_measurements": {"summary": "This method failed its comparison with measurements on such contacts. Against 47 published barriers of cleanly laid contacts on III–V crystals, nearly all pure metals and two on an antimony-covered face, it was 0.30 eV off (root mean square), and 0.19 eV too low on average. The difference between two contacts on one crystal was 0.22 eV off, which is worse than the 0.17 eV of predicting none, though the difference between two semiconductors under one metal did beat that. These compounds, the ordered alloys and interface energies are unchecked. So these values are this method's, and aren't known to be a real contact's.", "properties": {}}, "notes": ["arsenic's chemical potential is against its layers as r²SCAN relaxed them, which lie much further apart than in grey arsenic", "every interface is clean and at 0 K; the search lets the outer 3 to 4 Å of each crystal mix, which for a reactive metal can take up most or all of the contact, as that may be only 11 Å thick", "the search is short and can miss the lowest arrangement, and the barriers have no image lowering or band bending", "the k-mesh is shifted to leave out the zone's centre, so states at a band's very edge aren't sampled; a negative barrier means that the Fermi level lies in the band, and its size is rough", "VASP supplied the band edges' small steps from the k-mesh to the true extrema, and the spin–orbit shift"], "electron_barrier_eV": 0.81, "hole_barrier_eV": 0.42, "hse06_band_gap_eV": 1.23, "interface_energy_J_per_m2": 0.73, "values_are": "means over the cells", "cells_without_a_result": 0, "barrier_standard_error_eV": 0.07, "barrier_standard_error_is": "from the 0.14 eV by which such a contact's cells usually scatter", "chemical_potentials_against_the_elements_eV": {"Ga": -0.06, "As": -0.85, "Cu": -0.12}, "cells": [{"contact_face": "(100)", "contact_strains_percent": [-1.3, -5.1], "area_angstrom2": 45.5, "formula": "As26Cu12Ga56", "electron_barrier_eV": 0.79, "hole_barrier_eV": 0.44, "interface_energy_J_per_m2": 0.67, "k_mesh": [6, 4, 1], "largest_force_eV_per_angstrom": 0.066, "relaxation_settled": true, "thickest_mixed_layer_angstrom": 0.0, "contact_atoms": 42, "contact_atoms_over_3.6_angstrom_from_the_semiconductors": 32, "structure_from_the_learned_potential": {"lattice_angstrom": [[0.0, 5.671, 0.0], [-8.019, 0.0, 0.0], [2.654, -0.006, 40.629]], "species": ["Ga", "Ga", "Ga", "Ga", "Ga", "Ga", "Cu", "Cu", "Cu", "Ga", "Ga", "Ga", "Ga", "Ga", "Ga", "Ga", "Ga", "As", "As", "As", "As", "Ga", "Ga", "Ga", "Ga", "As", "As", "Ga", "As", "Ga", "As", "Ga", "As", "Ga", "As", "Ga", "As", "Ga", "As", "Ga", "As", "Ga", "As", "Ga", "As", "Ga", "As", "Ga", "As", "Ga", "As", "Ga", "As", "Ga", "As", "As", "As", "Ga", "Ga", "Ga", "Ga", "As", "As", "As", "As", "Ga", "Ga", "Ga", "Ga", "Ga", "Ga", "Ga", "Ga", "Cu", "Cu", "Cu", "Ga", "Ga", "Ga", "Ga", "Ga", "Ga", "Cu", "Cu", "Cu", "Ga", "Ga", "Ga", "Ga", "Ga", "Ga", "Cu", "Cu", "Cu"], "cartesian_positions_angstrom": [[-6.009, 4.995, -17.563], [-3.33, 5.004, -17.42], [-0.674, 5.008, -17.404], [-3.318, 1.794, -17.329], [-0.688, 1.798, -17.328], [-6.014, 1.786, -17.224], [-7.388, 3.446, -15.888], [-4.63, 3.448, -15.889], [-2.003, 3.482, -15.844], [-6.014, 5.262, -14.943], [-0.69, 1.913, -14.337], [-3.314, 1.914, -14.331], [-6.013, 1.966, -14.281], [-0.616, 5.065, -14.322], [-3.398, 5.067, -14.321], [-2.003, 2.748, -12.039], [-6.01, 2.884, -11.994], [-0.043, 4.256, -12.013], [-3.959, 4.256, -12.01], [-6.012, 1.409, -10.041], [-2.002, 1.409, -10.003], [-0.016, 5.684, -10.026], [-3.989, 5.684, -10.024], [-6.013, 2.827, -8.022], [-2.003, 2.85, -8.012], [-8.01, 4.254, -8.026], [-4.015, 4.254, -8.026], [-4.01, 0.0, -6.015], [-6.015, 1.418, -6.015], [0.0, 0.0, -6.015], [-2.005, 1.418, -6.015], [-2.005, 2.835, -4.01], [-4.01, 4.253, -4.01], [-6.015, 2.835, -4.01], [0.0, 4.253, -4.01], [0.0, 0.0, -2.005], [-2.005, 1.418, -2.005], [-4.01, 0.0, -2.005], [-6.015, 1.418, -2.005], [-6.015, 2.835, 0.0], [0.0, 4.253, 0.0], [-2.005, 2.835, 0.0], [-4.01, 4.253, 0.0], [-4.01, 0.0, 2.005], [-6.015, 1.418, 2.005], [0.0, 0.0, 2.005], [-2.005, 1.418, 2.005], [-2.005, 2.835, 4.01], [-4.01, 4.253, 4.01], [-6.015, 2.835, 4.01], [0.0, 4.253, 4.01], [0.0, 0.0, 6.015], [-2.005, 1.418, 6.015], [-4.01, 0.0, 6.015], [-6.015, 1.418, 6.015], [-4.019, 4.252, 8.024], [-8.014, 4.252, 8.024], [-2.007, 2.85, 8.012], [-6.016, 2.825, 8.023], [-0.021, 5.682, 10.023], [-3.996, 5.68, 10.024], [-2.009, 1.405, 10.002], [-6.018, 1.406, 10.041], [-3.969, 4.251, 12.012], [-0.053, 4.256, 12.012], [-6.022, 2.882, 11.992], [-2.01, 2.743, 12.035], [-3.407, 5.062, 14.32], [-0.63, 5.06, 14.322], [-6.029, 1.963, 14.277], [-0.708, 1.912, 14.322], [-3.33, 1.912, 14.33], [-6.032, 5.258, 14.944], [-2.015, 3.477, 15.841], [-7.406, 3.444, 15.889], [-4.649, 3.443, 15.886], [-6.029, 1.779, 17.221], [-0.707, 1.791, 17.321], [-3.336, 1.793, 17.327], [-3.347, 5.004, 17.402], [-0.69, 5.001, 17.42], [-6.031, 4.989, 17.566], [-4.68, 3.321, 18.826], [-7.372, 3.313, 18.83], [-2.019, 3.346, 18.86], [-3.361, 1.725, 20.312], [-6.024, 1.724, 20.314], [-0.684, 1.725, 20.312], [-3.356, 4.937, 20.311], [-6.029, 4.937, 20.319], [-0.683, 4.94, 20.315], [-4.701, 3.319, 21.804], [-7.363, 3.344, 21.767], [-2.011, 3.314, 21.797]]}, "structure_relaxed_in_r2scan": {"lattice_angstrom": [[0.0, 5.671, 0.0], [-8.019, 0.0, 0.0], [2.667, 0.004, 40.49]], "species": ["Ga", "Ga", "Ga", "Ga", "Ga", "Ga", "Cu", "Cu", "Cu", "Ga", "Ga", "Ga", "Ga", "Ga", "Ga", "Ga", "Ga", "As", "As", "As", "As", "Ga", "Ga", "Ga", "Ga", "As", "As", "Ga", "As", "Ga", "As", "Ga", "As", "Ga", "As", "Ga", "As", "Ga", "As", "Ga", "As", "Ga", "As", "Ga", "As", "Ga", "As", "Ga", "As", "Ga", "As", "Ga", "As", "Ga", "As", "As", "As", "Ga", "Ga", "Ga", "Ga", "As", "As", "As", "As", "Ga", "Ga", "Ga", "Ga", "Ga", "Ga", "Ga", "Ga", "Cu", "Cu", "Cu", "Ga", "Ga", "Ga", "Ga", "Ga", "Ga", "Cu", "Cu", "Cu", "Ga", "Ga", "Ga", "Ga", "Ga", "Ga", "Cu", "Cu", "Cu"], "cartesian_positions_angstrom": [[-6.012, 4.988, -17.536], [-3.339, 4.996, -17.36], [-0.676, 4.999, -17.33], [-3.322, 1.793, -17.251], [-0.683, 1.798, -17.272], [-6.013, 1.781, -17.133], [-7.38, 3.465, -15.857], [-4.641, 3.463, -15.858], [-2.007, 3.462, -15.836], [-6.01, 5.282, -14.929], [-0.679, 1.888, -14.383], [-3.312, 1.888, -14.352], [-6.009, 1.964, -14.295], [-0.652, 5.09, -14.329], [-3.377, 5.08, -14.332], [-2.008, 2.726, -12.072], [-6.007, 2.888, -12.012], [-0.047, 4.256, -12.026], [-3.959, 4.265, -12.018], [-6.012, 1.416, -10.054], [-2.002, 1.419, -10.007], [-0.019, 5.684, -10.032], [-3.986, 5.688, -10.026], [-6.014, 2.823, -8.032], [-2.003, 2.856, -8.016], [-8.009, 4.258, -8.029], [-4.018, 4.257, -8.026], [-4.01, 0.0, -6.015], [-6.015, 1.418, -6.015], [0.0, 0.0, -6.015], [-2.005, 1.418, -6.015], [-2.005, 2.835, -4.01], [-4.01, 4.253, -4.01], [-6.015, 2.835, -4.01], [0.0, 4.253, -4.01], [0.0, 0.0, -2.005], [-2.005, 1.418, -2.005], [-4.01, 0.0, -2.005], [-6.015, 1.418, -2.005], [-6.015, 2.835, 0.0], [0.0, 4.253, 0.0], [-2.005, 2.835, 0.0], [-4.01, 4.253, 0.0], [-4.01, 0.0, 2.005], [-6.015, 1.418, 2.005], [0.0, 0.0, 2.005], [-2.005, 1.418, 2.005], [-2.005, 2.835, 4.01], [-4.01, 4.253, 4.01], [-6.015, 2.835, 4.01], [0.0, 4.253, 4.01], [0.0, 0.0, 6.015], [-2.005, 1.418, 6.015], [-4.01, 0.0, 6.015], [-6.015, 1.418, 6.015], [-4.021, 4.259, 8.032], [-8.011, 4.258, 8.03], [-2.007, 2.854, 8.02], [-6.016, 2.821, 8.036], [-0.026, 5.686, 10.033], [-3.993, 5.682, 10.04], [-2.01, 1.419, 10.015], [-6.018, 1.417, 10.062], [-3.966, 4.253, 12.036], [-0.054, 4.267, 12.031], [-6.027, 2.885, 12.024], [-2.004, 2.724, 12.083], [-3.372, 5.084, 14.343], [-0.646, 5.077, 14.349], [-6.034, 1.965, 14.312], [-0.713, 1.887, 14.366], [-3.344, 1.883, 14.408], [-6.034, 5.282, 14.956], [-2.016, 3.46, 15.856], [-7.402, 3.461, 15.878], [-4.662, 3.464, 15.879], [-6.031, 1.784, 17.165], [-0.703, 1.796, 17.28], [-3.343, 1.802, 17.307], [-3.347, 4.996, 17.357], [-0.685, 4.993, 17.388], [-6.031, 4.984, 17.563], [-4.682, 3.317, 18.785], [-7.373, 3.299, 18.78], [-2.018, 3.334, 18.798], [-3.359, 1.739, 20.255], [-6.021, 1.74, 20.281], [-0.679, 1.738, 20.268], [-3.339, 4.925, 20.25], [-6.039, 4.926, 20.279], [-0.68, 4.918, 20.265], [-4.695, 3.319, 21.751], [-7.359, 3.337, 21.737], [-2.005, 3.301, 21.754]]}}, {"contact_face": "(001)", "contact_strains_percent": [0.7, -5.1], "area_angstrom2": 90.9, "formula": "As56Cu24Ga120", "electron_barrier_eV": 0.81, "hole_barrier_eV": 0.41, "interface_energy_J_per_m2": 0.77, "k_mesh": [4, 2, 1], "largest_force_eV_per_angstrom": 0.029, "relaxation_settled": true, "thickest_mixed_layer_angstrom": 0.0, "contact_atoms": 88, "contact_atoms_over_3.6_angstrom_from_the_semiconductors": 72, "structure_from_the_learned_potential": {"lattice_angstrom": [[8.019, 0.0, 0.0], [0.0, 11.341, 0.0], [-2.019, 2.831, 43.792]], "species": ["Ga", "Ga", "Ga", "Ga", "Ga", "Ga", "Ga", "Ga", "Ga", "Ga", "Ga", "Ga", "Ga", "Ga", "Ga", "Ga", "Ga", "Ga", "Ga", "Ga", "Ga", "Ga", "Ga", "Ga", "As", "As", "As", "As", "As", "As", "As", "As", "Ga", "Ga", "Ga", "Ga", "Ga", "Ga", "Ga", "Ga", "As", "As", "As", "As", "Ga", "As", "Ga", "As", "Ga", "As", "Ga", "As", "Ga", "As", "Ga", "As", "Ga", "As", "Ga", "As", "Ga", "As", "Ga", "As", "Ga", "As", "Ga", "As", "Ga", "As", "Ga", "As", "Ga", "As", "Ga", "As", "Ga", "As", "Ga", "As", "Ga", "As", "Ga", "As", "Ga", "As", "Ga", "As", "Ga", "As", "Ga", "As", "Ga", "As", "Ga", "As", "Ga", "As", "Ga", "As", "As", "As", "As", "As", "Ga", "Ga", "Ga", "Ga", "Ga", "Ga", "Ga", "Ga", "As", "As", "As", "As", "As", "As", "As", "As", "Ga", "Ga", "Ga", "Ga", "Ga", "Ga", "Ga", "Ga", "As", "As", "As", "As", "Ga", "Ga", "Ga", "Ga", "Ga", "Ga", "Ga", "Ga", "Ga", "Ga", "Ga", "Ga", "Ga", "Ga", "Ga", "Ga", "Ga", "Ga", "Ga", "Ga", "Cu", "Cu", "Cu", "Cu", "Cu", "Cu", "Cu", "Cu", "Cu", "Cu", "Cu", "Cu", "Ga", "Ga", "Ga", "Ga", "Ga", "Ga", "Ga", "Ga", "Ga", "Ga", "Ga", "Ga", "Ga", "Ga", "Ga", "Ga", "Ga", "Ga", "Ga", "Ga", "Ga", "Ga", "Ga", "Ga", "Cu", "Cu", "Cu", "Cu", "Cu", "Cu", "Cu", "Cu", "Cu", "Cu", "Cu", "Cu"], "cartesian_positions_angstrom": [[5.043, 6.178, -16.296], [1.033, 6.178, -16.296], [2.976, 0.508, -16.299], [6.985, 0.508, -16.299], [1.058, 2.438, -16.225], [5.068, 2.438, -16.225], [6.953, 8.11, -16.227], [2.943, 8.11, -16.227], [4.932, 9.901, -16.169], [0.922, 9.901, -16.169], [3.082, 4.23, -16.17], [7.091, 4.23, -16.17], [2.028, 1.477, -14.066], [6.037, 1.477, -14.066], [1.983, 7.154, -14.063], [5.993, 7.154, -14.063], [0.216, 11.156, -14.052], [4.226, 11.156, -14.052], [7.8, 5.485, -14.056], [3.79, 5.485, -14.056], [2.216, 2.812, -12.038], [1.804, 8.485, -12.032], [6.225, 2.812, -12.038], [5.814, 8.485, -12.032], [7.832, 9.897, -12.012], [3.822, 9.897, -12.012], [4.208, 4.225, -12.016], [0.198, 4.225, -12.016], [2.007, 1.42, -10.026], [6.02, 7.088, -10.025], [6.017, 1.42, -10.026], [2.01, 7.088, -10.025], [8.003, 11.345, -10.027], [4.033, 5.672, -10.03], [0.023, 5.672, -10.03], [3.993, 11.345, -10.027], [1.996, 2.838, -8.02], [6.006, 2.838, -8.02], [2.018, 8.508, -8.02], [6.028, 8.508, -8.02], [4.001, 4.255, -8.023], [8.01, 4.255, -8.023], [0.013, 9.925, -8.022], [4.023, 9.925, -8.022], [0.0, 0.0, -6.015], [6.015, 7.088, -6.015], [0.0, 5.671, -6.015], [6.015, 1.418, -6.015], [4.01, 0.0, -6.015], [2.005, 7.088, -6.015], [4.01, 5.671, -6.015], [2.005, 1.418, -6.015], [2.005, 2.835, -4.01], [0.0, 9.924, -4.01], [2.005, 8.506, -4.01], [0.0, 4.253, -4.01], [6.015, 2.835, -4.01], [4.01, 9.924, -4.01], [6.015, 8.506, -4.01], [4.01, 4.253, -4.01], [4.01, 5.671, -2.005], [2.005, 1.418, -2.005], [4.01, 11.341, -2.005], [2.005, 7.088, -2.005], [8.019, 5.671, -2.005], [6.015, 1.418, -2.005], [8.019, 11.341, -2.005], [6.015, 7.088, -2.005], [6.015, 8.506, 0.0], [4.01, 4.253, 0.0], [6.015, 2.835, 0.0], [4.01, 9.924, 0.0], [2.005, 8.506, 0.0], [0.0, 4.253, 0.0], [2.005, 2.835, 0.0], [0.0, 9.924, 0.0], [0.0, 0.0, 2.005], [6.015, 7.088, 2.005], [0.0, 5.671, 2.005], [6.015, 1.418, 2.005], [4.01, 0.0, 2.005], [2.005, 7.088, 2.005], [4.01, 5.671, 2.005], [2.005, 1.418, 2.005], [2.005, 2.835, 4.01], [0.0, 9.924, 4.01], [2.005, 8.506, 4.01], [0.0, 4.253, 4.01], [6.015, 2.835, 4.01], [4.01, 9.924, 4.01], [6.015, 8.506, 4.01], [4.01, 4.253, 4.01], [4.01, 5.671, 6.015], [2.005, 1.418, 6.015], [4.01, 0.0, 6.015], [2.005, 7.088, 6.015], [0.0, 5.671, 6.015], [6.015, 1.418, 6.015], [0.0, 0.0, 6.015], [6.015, 7.088, 6.015], [4.007, 9.922, 8.02], [-0.002, 9.922, 8.02], [4.007, 4.252, 8.02], [-0.002, 4.252, 8.02], [6.011, 8.503, 8.025], [2.004, 2.833, 8.025], [6.014, 2.833, 8.025], [2.001, 8.503, 8.025], [0.007, 11.34, 10.022], [4.017, 11.34, 10.022], [8.004, 5.669, 10.023], [3.994, 5.669, 10.023], [2.012, 1.418, 10.034], [5.999, 7.088, 10.034], [6.022, 1.418, 10.034], [1.989, 7.088, 10.034], [-0.004, 9.923, 12.031], [4.001, 4.252, 12.032], [8.01, 4.252, 12.032], [4.006, 9.923, 12.031], [6.029, 8.509, 12.04], [2.019, 8.509, 12.04], [1.977, 2.838, 12.04], [5.987, 2.838, 12.04], [7.805, 11.32, 14.04], [4.208, 5.648, 14.041], [0.198, 5.648, 14.041], [3.795, 11.319, 14.04], [6.199, 7.06, 14.022], [2.189, 7.06, 14.022], [5.813, 1.39, 14.024], [1.804, 1.389, 14.024], [7.98, 9.988, 16.068], [3.971, 9.988, 16.068], [0.007, 4.32, 16.07], [4.017, 4.32, 16.07], [5.778, 8.319, 16.059], [1.769, 8.319, 16.059], [2.211, 2.648, 16.06], [6.221, 2.648, 16.06], [6.921, 1.396, 18.173], [2.912, 1.396, 18.173], [5.069, 7.065, 18.173], [1.06, 7.065, 18.173], [0.926, 10.942, 18.23], [4.936, 10.942, 18.23], [3.045, 5.272, 18.233], [7.054, 5.272, 18.233], [0.954, 3.339, 18.298], [4.963, 3.339, 18.298], [7.032, 9.012, 18.3], [3.022, 9.012, 18.3], [2.866, 10.937, 19.993], [6.876, 10.937, 19.993], [4.855, 1.455, 19.971], [2.956, 3.343, 19.959], [0.846, 1.455, 19.971], [6.966, 3.343, 19.959], [5.106, 5.266, 19.994], [3.117, 7.125, 19.972], [1.096, 5.266, 19.994], [7.127, 7.125, 19.972], [5.02, 9.011, 19.958], [1.01, 9.011, 19.958], [2.998, 9.026, 21.649], [7.008, 9.026, 21.649], [4.91, 10.911, 21.644], [2.894, 1.478, 21.652], [0.9, 10.911, 21.644], [6.904, 1.478, 21.652], [4.97, 3.356, 21.649], [3.058, 5.242, 21.646], [0.961, 3.356, 21.649], [7.068, 5.242, 21.646], [5.073, 7.148, 21.654], [1.063, 7.148, 21.654], [3.011, 9.014, 24.146], [7.021, 9.014, 24.146], [4.922, 10.899, 24.147], [2.907, 1.466, 24.14], [0.913, 10.899, 24.147], [6.917, 1.465, 24.14], [4.984, 3.343, 24.146], [3.072, 5.228, 24.149], [0.974, 3.343, 24.146], [7.082, 5.228, 24.149], [5.088, 7.137, 24.141], [1.078, 7.137, 24.141], [2.871, 10.931, 25.8], [6.881, 10.931, 25.8], [4.86, 1.447, 25.82], [2.961, 3.333, 25.838], [0.851, 1.447, 25.82], [6.971, 3.333, 25.838], [5.115, 5.26, 25.799], [3.125, 7.118, 25.82], [1.106, 5.26, 25.799], [7.135, 7.118, 25.82], [5.025, 9.005, 25.837], [1.016, 9.005, 25.837]]}, "structure_relaxed_in_r2scan": {"lattice_angstrom": [[8.019, 0.0, 0.0], [0.0, 11.341, 0.0], [-2.022, 2.82, 43.799]], "species": ["Ga", "Ga", "Ga", "Ga", "Ga", "Ga", "Ga", "Ga", "Ga", "Ga", "Ga", "Ga", "Ga", "Ga", "Ga", "Ga", "Ga", "Ga", "Ga", "Ga", "Ga", "Ga", "Ga", "Ga", "As", "As", "As", "As", "As", "As", "As", "As", "Ga", "Ga", "Ga", "Ga", "Ga", "Ga", "Ga", "Ga", "As", "As", "As", "As", "Ga", "As", "Ga", "As", "Ga", "As", "Ga", "As", "Ga", "As", "Ga", "As", "Ga", "As", "Ga", "As", "Ga", "As", "Ga", "As", "Ga", "As", "Ga", "As", "Ga", "As", "Ga", "As", "Ga", "As", "Ga", "As", "Ga", "As", "Ga", "As", "Ga", "As", "Ga", "As", "Ga", "As", "Ga", "As", "Ga", "As", "Ga", "As", "Ga", "As", "Ga", "As", "Ga", "As", "Ga", "As", "As", "As", "As", "As", "Ga", "Ga", "Ga", "Ga", "Ga", "Ga", "Ga", "Ga", "As", "As", "As", "As", "As", "As", "As", "As", "Ga", "Ga", "Ga", "Ga", "Ga", "Ga", "Ga", "Ga", "As", "As", "As", "As", "Ga", "Ga", "Ga", "Ga", "Ga", "Ga", "Ga", "Ga", "Ga", "Ga", "Ga", "Ga", "Ga", "Ga", "Ga", "Ga", "Ga", "Ga", "Ga", "Ga", "Cu", "Cu", "Cu", "Cu", "Cu", "Cu", "Cu", "Cu", "Cu", "Cu", "Cu", "Cu", "Ga", "Ga", "Ga", "Ga", "Ga", "Ga", "Ga", "Ga", "Ga", "Ga", "Ga", "Ga", "Ga", "Ga", "Ga", "Ga", "Ga", "Ga", "Ga", "Ga", "Ga", "Ga", "Ga", "Ga", "Cu", "Cu", "Cu", "Cu", "Cu", "Cu", "Cu", "Cu", "Cu", "Cu", "Cu", "Cu"], "cartesian_positions_angstrom": [[5.044, 6.191, -16.325], [1.034, 6.191, -16.325], [2.976, 0.521, -16.325], [6.986, 0.521, -16.325], [1.059, 2.464, -16.242], [5.069, 2.464, -16.242], [6.959, 8.135, -16.243], [2.949, 8.135, -16.243], [4.93, 9.89, -16.156], [0.92, 9.89, -16.156], [3.089, 4.219, -16.156], [7.099, 4.219, -16.156], [2.026, 1.499, -14.104], [6.036, 1.499, -14.104], [1.983, 7.173, -14.104], [5.992, 7.173, -14.103], [0.188, 11.172, -14.057], [4.198, 11.172, -14.057], [7.829, 5.502, -14.058], [3.82, 5.502, -14.058], [2.199, 2.8, -12.038], [1.814, 8.471, -12.036], [6.209, 2.8, -12.038], [5.824, 8.471, -12.036], [7.84, 9.898, -12.009], [3.83, 9.898, -12.009], [4.192, 4.227, -12.011], [0.182, 4.227, -12.011], [2.006, 1.417, -10.019], [6.016, 7.087, -10.018], [6.016, 1.417, -10.019], [2.007, 7.087, -10.018], [8.007, 11.346, -10.02], [4.026, 5.674, -10.02], [0.016, 5.674, -10.02], [3.997, 11.346, -10.02], [1.996, 2.835, -8.016], [6.005, 2.835, -8.016], [2.017, 8.506, -8.016], [6.027, 8.506, -8.016], [4.0, 4.25, -8.02], [8.01, 4.25, -8.02], [0.012, 9.92, -8.02], [4.022, 9.92, -8.02], [0.0, 0.0, -6.015], [6.015, 7.088, -6.015], [0.0, 5.671, -6.015], [6.015, 1.418, -6.015], [4.01, 0.0, -6.015], [2.005, 7.088, -6.015], [4.01, 5.671, -6.015], [2.005, 1.418, -6.015], [2.005, 2.835, -4.01], [0.0, 9.924, -4.01], [2.005, 8.506, -4.01], [0.0, 4.253, -4.01], [6.015, 2.835, -4.01], [4.01, 9.924, -4.01], [6.015, 8.506, -4.01], [4.01, 4.253, -4.01], [4.01, 5.671, -2.005], [2.005, 1.418, -2.005], [4.01, 11.341, -2.005], [2.005, 7.088, -2.005], [8.019, 5.671, -2.005], [6.015, 1.418, -2.005], [8.019, 11.341, -2.005], [6.015, 7.088, -2.005], [6.015, 8.506, 0.0], [4.01, 4.253, 0.0], [6.015, 2.835, 0.0], [4.01, 9.924, 0.0], [2.005, 8.506, 0.0], [0.0, 4.253, 0.0], [2.005, 2.835, 0.0], [0.0, 9.924, 0.0], [0.0, 0.0, 2.005], [6.015, 7.088, 2.005], [0.0, 5.671, 2.005], [6.015, 1.418, 2.005], [4.01, 0.0, 2.005], [2.005, 7.088, 2.005], [4.01, 5.671, 2.005], [2.005, 1.418, 2.005], [2.005, 2.835, 4.01], [0.0, 9.924, 4.01], [2.005, 8.506, 4.01], [0.0, 4.253, 4.01], [6.015, 2.835, 4.01], [4.01, 9.924, 4.01], [6.015, 8.506, 4.01], [4.01, 4.253, 4.01], [4.01, 5.671, 6.015], [2.005, 1.418, 6.015], [4.01, 0.0, 6.015], [2.005, 7.088, 6.015], [0.0, 5.671, 6.015], [6.015, 1.418, 6.015], [0.0, 0.0, 6.015], [6.015, 7.088, 6.015], [4.007, 9.92, 8.016], [-0.003, 9.92, 8.016], [4.007, 4.25, 8.016], [-0.002, 4.25, 8.016], [6.01, 8.504, 8.02], [2.004, 2.833, 8.02], [6.014, 2.833, 8.02], [2.0, 8.504, 8.02], [0.006, 11.337, 10.019], [4.016, 11.337, 10.019], [8.004, 5.667, 10.02], [3.994, 5.667, 10.02], [2.011, 1.411, 10.024], [5.999, 7.081, 10.024], [6.021, 1.411, 10.024], [1.989, 7.081, 10.024], [-0.007, 9.918, 12.022], [4.002, 4.248, 12.022], [8.012, 4.248, 12.022], [4.003, 9.918, 12.022], [6.022, 8.506, 12.024], [2.012, 8.506, 12.024], [1.983, 2.835, 12.024], [5.992, 2.835, 12.024], [7.816, 11.303, 14.038], [4.194, 5.632, 14.039], [0.184, 5.632, 14.039], [3.806, 11.303, 14.038], [6.187, 7.058, 14.012], [2.177, 7.059, 14.012], [5.823, 1.387, 14.012], [1.813, 1.387, 14.012], [7.981, 10.002, 16.104], [3.972, 10.002, 16.104], [0.007, 4.334, 16.105], [4.017, 4.334, 16.105], [5.81, 8.332, 16.058], [1.8, 8.332, 16.058], [2.18, 2.663, 16.059], [6.19, 2.663, 16.059], [6.917, 1.375, 18.156], [2.908, 1.375, 18.156], [5.074, 7.046, 18.154], [1.064, 7.046, 18.154], [0.928, 10.961, 18.244], [4.938, 10.961, 18.244], [3.043, 5.29, 18.244], [7.053, 5.29, 18.244], [0.952, 3.346, 18.325], [4.961, 3.346, 18.325], [7.031, 9.017, 18.325], [3.021, 9.017, 18.325], [2.862, 10.959, 20.01], [6.872, 10.959, 20.01], [4.844, 1.451, 19.981], [2.954, 3.334, 19.973], [0.835, 1.451, 19.981], [6.964, 3.334, 19.973], [5.116, 5.288, 20.01], [3.134, 7.122, 19.981], [1.107, 5.288, 20.01], [7.144, 7.122, 19.981], [5.026, 9.004, 19.973], [1.016, 9.004, 19.973], [3.0, 9.036, 21.648], [7.01, 9.036, 21.648], [4.915, 10.897, 21.655], [2.902, 1.49, 21.669], [0.905, 10.897, 21.655], [6.911, 1.49, 21.669], [4.976, 3.366, 21.648], [3.062, 5.227, 21.656], [0.966, 3.366, 21.648], [7.072, 5.227, 21.656], [5.075, 7.161, 21.67], [1.065, 7.161, 21.67], [3.006, 9.03, 24.15], [7.015, 9.03, 24.15], [4.919, 10.891, 24.142], [2.906, 1.484, 24.128], [0.909, 10.891, 24.142], [6.916, 1.484, 24.128], [4.982, 3.359, 24.15], [3.068, 5.22, 24.143], [0.972, 3.359, 24.15], [7.078, 5.22, 24.143], [5.08, 7.155, 24.129], [1.07, 7.155, 24.129], [2.864, 10.953, 25.788], [6.874, 10.953, 25.788], [4.846, 1.445, 25.817], [2.957, 3.327, 25.825], [0.837, 1.445, 25.817], [6.967, 3.327, 25.825], [5.122, 5.283, 25.788], [3.138, 7.116, 25.817], [1.112, 5.283, 25.788], [7.148, 7.116, 25.817], [5.028, 8.999, 25.825], [1.018, 8.999, 25.825]]}}, {"contact_face": "(001)", "contact_strains_percent": [0.7, -5.1], "area_angstrom2": 45.5, "formula": "As28Cu12Ga60", "electron_barrier_eV": 0.85, "hole_barrier_eV": 0.38, "interface_energy_J_per_m2": 0.83, "k_mesh": [6, 4, 1], "largest_force_eV_per_angstrom": 0.088, "relaxation_settled": true, "thickest_mixed_layer_angstrom": 0.0, "contact_atoms": 45, "contact_atoms_over_3.6_angstrom_from_the_semiconductors": 37, "structure_from_the_learned_potential": {"lattice_angstrom": [[0.0, 5.671, 0.0], [-8.019, 0.0, 0.0], [-1.897, 2.871, 43.96]], "species": ["Ga", "Ga", "Ga", "Ga", "Ga", "Ga", "Ga", "Ga", "Ga", "Ga", "Ga", "Ga", "As", "As", "As", "As", "Ga", "Ga", "Ga", "Ga", "As", "As", "Ga", "As", "Ga", "As", "Ga", "As", "Ga", "As", "Ga", "As", "Ga", "As", "Ga", "As", "Ga", "As", "Ga", "As", "Ga", "As", "Ga", "As", "Ga", "As", "Ga", "As", "Ga", "As", "As", "As", "Ga", "Ga", "Ga", "Ga", "As", "As", "As", "As", "Ga", "Ga", "Ga", "Ga", "As", "As", "Ga", "Ga", "Ga", "Ga", "Ga", "Ga", "Ga", "Ga", "Ga", "Ga", "Cu", "Cu", "Cu", "Cu", "Cu", "Cu", "Ga", "Ga", "Ga", "Ga", "Ga", "Ga", "Ga", "Ga", "Ga", "Ga", "Ga", "Ga", "Cu", "Cu", "Cu", "Cu", "Cu", "Cu"], "cartesian_positions_angstrom": [[-6.009, 2.279, -16.358], [-3.357, 2.049, -16.352], [-0.685, 4.801, -16.349], [-3.327, 4.812, -16.353], [-0.642, 2.044, -16.346], [-6.014, 5.085, -16.064], [-2.006, 1.614, -14.177], [-6.021, 1.43, -14.047], [-3.972, 5.585, -14.053], [-0.036, 5.579, -14.057], [-2.001, 2.826, -12.055], [-6.009, 2.819, -12.035], [-4.001, 4.232, -12.018], [0.001, 4.231, -12.019], [-2.001, 1.42, -10.044], [-6.011, 1.422, -10.019], [-4.007, 5.678, -10.028], [-8.015, 5.678, -10.03], [-2.002, 2.83, -8.029], [-6.013, 2.839, -8.017], [-4.005, 4.253, -8.024], [-8.019, 4.254, -8.025], [-4.01, 0.0, -6.015], [-6.015, 1.418, -6.015], [0.0, 0.0, -6.015], [-2.005, 1.418, -6.015], [-2.005, 2.835, -4.01], [-4.01, 4.253, -4.01], [-6.015, 2.835, -4.01], [0.0, 4.253, -4.01], [0.0, 0.0, -2.005], [-2.005, 1.418, -2.005], [-4.01, 0.0, -2.005], [-6.015, 1.418, -2.005], [-6.015, 2.835, 0.0], [0.0, 4.253, 0.0], [-2.005, 2.835, 0.0], [-4.01, 4.253, 0.0], [-4.01, 0.0, 2.005], [-6.015, 1.418, 2.005], [0.0, 0.0, 2.005], [-2.005, 1.418, 2.005], [-2.005, 2.835, 4.01], [-4.01, 4.253, 4.01], [-6.015, 2.835, 4.01], [0.0, 4.253, 4.01], [0.0, 0.0, 6.015], [-2.005, 1.418, 6.015], [-4.01, 0.0, 6.015], [-6.015, 1.418, 6.015], [-8.02, 4.252, 8.017], [-4.01, 4.256, 8.022], [-6.014, 2.835, 8.024], [-2.007, 2.835, 8.024], [-8.021, 5.671, 10.017], [-4.011, 5.666, 10.033], [-2.007, 1.418, 10.031], [-6.015, 1.419, 10.032], [-8.022, 4.257, 12.023], [-4.011, 4.254, 12.047], [-2.006, 2.841, 12.037], [-6.018, 2.844, 12.038], [-8.02, 5.656, 14.038], [-4.012, 5.662, 14.058], [-2.013, 1.397, 14.027], [-6.014, 1.396, 14.026], [-2.038, 2.764, 16.05], [-0.018, 4.281, 16.056], [-5.989, 2.734, 16.068], [-4.037, 4.451, 16.177], [-7.925, 2.261, 18.077], [-2.534, 4.889, 18.292], [-5.216, 2.033, 18.354], [-2.578, 1.984, 18.365], [-5.258, 4.938, 18.383], [-7.897, 5.127, 18.365], [-1.223, 0.686, 20.093], [-6.583, 0.71, 20.102], [-3.899, 0.669, 20.106], [-1.216, 3.487, 20.011], [-6.596, 3.472, 20.019], [-3.891, 3.509, 20.071], [-2.56, 2.092, 21.728], [-7.918, 2.114, 21.74], [-5.242, 2.099, 21.737], [-2.557, 4.905, 21.732], [-7.912, 4.917, 21.716], [-5.249, 4.906, 21.724], [-2.555, 2.101, 24.221], [-7.908, 2.119, 24.229], [-5.243, 2.103, 24.227], [-2.553, 4.907, 24.231], [-7.908, 4.92, 24.241], [-5.241, 4.909, 24.226], [-1.224, 0.697, 25.859], [-6.573, 0.695, 25.858], [-3.898, 0.681, 25.845], [-1.209, 3.486, 25.95], [-6.591, 3.49, 25.947], [-3.897, 3.507, 25.888]]}, "structure_relaxed_in_r2scan": {"lattice_angstrom": [[0.0, 5.671, 0.0], [-8.019, 0.0, 0.0], [-1.86, 2.807, 43.867]], "species": ["Ga", "Ga", "Ga", "Ga", "Ga", "Ga", "Ga", "Ga", "Ga", "Ga", "Ga", "Ga", "As", "As", "As", "As", "Ga", "Ga", "Ga", "Ga", "As", "As", "Ga", "As", "Ga", "As", "Ga", "As", "Ga", "As", "Ga", "As", "Ga", "As", "Ga", "As", "Ga", "As", "Ga", "As", "Ga", "As", "Ga", "As", "Ga", "As", "Ga", "As", "Ga", "As", "As", "As", "Ga", "Ga", "Ga", "Ga", "As", "As", "As", "As", "Ga", "Ga", "Ga", "Ga", "As", "As", "Ga", "Ga", "Ga", "Ga", "Ga", "Ga", "Ga", "Ga", "Ga", "Ga", "Cu", "Cu", "Cu", "Cu", "Cu", "Cu", "Ga", "Ga", "Ga", "Ga", "Ga", "Ga", "Ga", "Ga", "Ga", "Ga", "Ga", "Ga", "Cu", "Cu", "Cu", "Cu", "Cu", "Cu"], "cartesian_positions_angstrom": [[-6.039, 2.284, -16.378], [-3.385, 2.142, -16.385], [-0.721, 4.875, -16.328], [-3.339, 4.869, -16.332], [-0.669, 2.157, -16.409], [-6.038, 5.051, -16.143], [-1.98, 1.633, -14.289], [-6.005, 1.485, -14.071], [-4.055, 5.584, -14.04], [0.065, 5.565, -14.051], [-1.993, 2.762, -12.052], [-6.0, 2.812, -12.029], [-3.976, 4.217, -12.016], [-0.006, 4.213, -12.017], [-1.998, 1.4, -10.02], [-6.007, 1.408, -10.019], [-4.001, 5.66, -10.019], [-8.013, 5.661, -10.022], [-2.001, 2.833, -8.021], [-6.011, 2.832, -8.017], [-4.007, 4.244, -8.016], [-8.015, 4.245, -8.017], [-4.01, 0.0, -6.015], [-6.015, 1.418, -6.015], [0.0, 0.0, -6.015], [-2.005, 1.418, -6.015], [-2.005, 2.835, -4.01], [-4.01, 4.253, -4.01], [-6.015, 2.835, -4.01], [0.0, 4.253, -4.01], [0.0, 0.0, -2.005], [-2.005, 1.418, -2.005], [-4.01, 0.0, -2.005], [-6.015, 1.418, -2.005], [-6.015, 2.835, 0.0], [0.0, 4.253, 0.0], [-2.005, 2.835, 0.0], [-4.01, 4.253, 0.0], [-4.01, 0.0, 2.005], [-6.015, 1.418, 2.005], [0.0, 0.0, 2.005], [-2.005, 1.418, 2.005], [-2.005, 2.835, 4.01], [-4.01, 4.253, 4.01], [-6.015, 2.835, 4.01], [0.0, 4.253, 4.01], [0.0, 0.0, 6.015], [-2.005, 1.418, 6.015], [-4.01, 0.0, 6.015], [-6.015, 1.418, 6.015], [-8.02, 4.243, 8.016], [-4.012, 4.248, 8.021], [-6.014, 2.83, 8.023], [-2.008, 2.831, 8.022], [-8.021, 5.659, 10.021], [-4.012, 5.664, 10.029], [-2.005, 1.404, 10.025], [-6.019, 1.405, 10.028], [-8.023, 4.24, 12.03], [-4.011, 4.233, 12.032], [-2.008, 2.82, 12.031], [-6.016, 2.823, 12.035], [-8.024, 5.645, 14.042], [-4.01, 5.595, 14.066], [-2.027, 1.383, 14.036], [-5.998, 1.373, 14.032], [-1.928, 2.745, 16.071], [0.027, 4.325, 16.092], [-6.059, 2.718, 16.074], [-4.028, 4.459, 16.303], [-7.922, 2.194, 18.18], [-2.555, 4.946, 18.397], [-5.211, 2.047, 18.354], [-2.59, 1.999, 18.367], [-5.269, 4.988, 18.445], [-7.92, 5.098, 18.408], [-1.212, 0.725, 20.108], [-6.6, 0.74, 20.109], [-3.904, 0.693, 20.109], [-1.222, 3.491, 20.008], [-6.592, 3.487, 20.01], [-3.899, 3.516, 20.047], [-2.572, 2.125, 21.694], [-7.916, 2.153, 21.729], [-5.229, 2.127, 21.706], [-2.56, 4.918, 21.7], [-7.912, 4.922, 21.678], [-5.247, 4.923, 21.692], [-2.569, 2.12, 24.2], [-7.906, 2.149, 24.175], [-5.225, 2.124, 24.207], [-2.551, 4.914, 24.207], [-7.904, 4.918, 24.234], [-5.24, 4.916, 24.207], [-1.2, 0.728, 25.79], [-6.588, 0.732, 25.798], [-3.894, 0.687, 25.791], [-1.209, 3.478, 25.894], [-6.578, 3.481, 25.898], [-3.895, 3.509, 25.854]]}}, {"contact_face": "(001)", "contact_strains_percent": [6.8, 0.7], "area_angstrom2": 68.2, "formula": "As42Cu24Ga90", "electron_barrier_eV": 0.79, "hole_barrier_eV": 0.43, "interface_energy_J_per_m2": 0.67, "k_mesh": [6, 2, 1], "largest_force_eV_per_angstrom": 0.077, "relaxation_settled": true, "thickest_mixed_layer_angstrom": 0.0, "contact_atoms": 72, "contact_atoms_over_3.6_angstrom_from_the_semiconductors": 56, "structure_from_the_learned_potential": {"lattice_angstrom": [[0.0, 5.671, 0.0], [-12.029, 0.0, 0.0], [5.042, -0.001, 45.092]], "species": ["Ga", "Ga", "Ga", "Ga", "Ga", "Ga", "Ga", "Ga", "Cu", "Cu", "Cu", "Cu", "Cu", "Cu", "Cu", "Cu", "Ga", "Ga", "Ga", "Ga", "Ga", "Ga", "Ga", "Ga", "Ga", "Ga", "Ga", "As", "As", "As", "As", "As", "As", "Ga", "Ga", "Ga", "Ga", "Ga", "Ga", "As", "As", "As", "Ga", "As", "Ga", "As", "Ga", "As", "Ga", "As", "Ga", "As", "Ga", "As", "Ga", "As", "Ga", "As", "Ga", "As", "Ga", "As", "Ga", "As", "Ga", "As", "Ga", "As", "Ga", "As", "Ga", "As", "Ga", "As", "Ga", "As", "Ga", "As", "Ga", "As", "Ga", "As", "Ga", "As", "As", "As", "As", "Ga", "Ga", "Ga", "Ga", "Ga", "Ga", "As", "As", "As", "As", "As", "As", "Ga", "Ga", "Ga", "Ga", "Ga", "As", "As", "As", "Ga", "Ga", "Ga", "Ga", "Ga", "Ga", "Ga", "Ga", "Ga", "Cu", "Cu", "Cu", "Cu", "Cu", "Cu", "Cu", "Cu", "Ga", "Ga", "Ga", "Ga", "Ga", "Ga", "Ga", "Ga", "Ga", "Ga", "Ga", "Ga", "Ga", "Ga", "Ga", "Ga", "Cu", "Cu", "Cu", "Cu", "Cu", "Cu", "Cu", "Cu", "Ga", "Ga", "Ga", "Ga", "Ga", "Ga", "Ga", "Ga"], "cartesian_positions_angstrom": [[-0.956, 4.803, -17.565], [-7.065, 4.803, -17.556], [-1.089, 1.989, -17.537], [-6.933, 1.989, -17.538], [-10.024, 4.824, -17.484], [-4.01, 4.812, -17.462], [-10.024, 1.985, -17.448], [-4.012, 1.968, -17.439], [-8.405, 0.68, -15.948], [-8.423, 3.318, -15.945], [-11.648, 0.678, -15.952], [-11.631, 3.322, -15.949], [-2.392, 0.458, -15.931], [-5.631, 0.46, -15.93], [-2.433, 3.472, -15.912], [-5.591, 3.472, -15.908], [-10.026, 4.822, -14.697], [-4.011, 1.97, -14.573], [-10.031, 1.896, -14.352], [-4.011, 4.906, -14.363], [-0.825, 4.838, -14.319], [-7.201, 4.838, -14.32], [-1.144, 1.932, -14.255], [-6.879, 1.928, -14.25], [-10.018, 2.908, -12.104], [-1.93, 2.712, -11.999], [-6.076, 2.71, -12.001], [-4.004, 4.104, -12.035], [-7.956, 4.315, -11.989], [-0.051, 4.318, -11.991], [-10.021, 1.483, -10.065], [-2.023, 1.372, -9.992], [-5.99, 1.372, -9.991], [-4.007, 5.607, -10.054], [-12.014, 5.727, -10.003], [-8.029, 5.727, -10.003], [-10.022, 2.842, -8.018], [-2.005, 2.84, -8.013], [-6.01, 2.841, -8.013], [-8.022, 4.258, -8.031], [-12.022, 4.258, -8.031], [-4.008, 4.243, -8.022], [0.0, 0.0, -6.015], [-2.005, 1.418, -6.015], [-8.019, 0.0, -6.015], [-10.024, 1.418, -6.015], [-4.01, 0.0, -6.015], [-6.015, 1.418, -6.015], [-10.024, 2.835, -4.01], [0.0, 4.253, -4.01], [-6.015, 2.835, -4.01], [-8.019, 4.253, -4.01], [-2.005, 2.835, -4.01], [-4.01, 4.253, -4.01], [-8.019, 0.0, -2.005], [-10.024, 1.418, -2.005], [-4.01, 0.0, -2.005], [-6.015, 1.418, -2.005], [0.0, 0.0, -2.005], [-2.005, 1.418, -2.005], [-6.015, 2.835, 0.0], [-8.019, 4.253, 0.0], [-2.005, 2.835, 0.0], [-4.01, 4.253, 0.0], [-10.024, 2.835, 0.0], [-12.029, 4.253, 0.0], [-4.01, 0.0, 2.005], [-6.015, 1.418, 2.005], [0.0, 0.0, 2.005], [-2.005, 1.418, 2.005], [-8.019, 0.0, 2.005], [-10.024, 1.418, 2.005], [-2.005, 2.835, 4.01], [-4.01, 4.253, 4.01], [-10.024, 2.835, 4.01], [-12.029, 4.253, 4.01], [-6.015, 2.835, 4.01], [-8.019, 4.253, 4.01], [0.0, 0.0, 6.015], [-2.005, 1.418, 6.015], [-8.019, 0.0, 6.015], [-10.024, 1.418, 6.015], [-4.01, 0.0, 6.015], [-6.015, 1.418, 6.015], [-12.025, 4.25, 8.018], [-4.014, 4.249, 8.016], [-8.02, 4.251, 8.025], [-2.005, 2.839, 8.021], [-6.018, 2.83, 8.024], [-10.022, 2.83, 8.024], [-4.009, 5.672, 10.01], [-12.031, 5.672, 10.014], [-8.021, 5.673, 10.024], [-2.006, 1.405, 10.022], [-6.02, 1.419, 10.04], [-10.019, 1.42, 10.041], [-3.989, 4.209, 11.993], [-0.022, 4.206, 11.997], [-8.019, 4.313, 12.072], [-6.026, 2.891, 12.012], [-10.014, 2.889, 12.016], [-2.006, 2.774, 12.053], [-4.08, 5.548, 14.004], [-11.971, 5.537, 14.012], [-10.083, 1.47, 13.998], [-2.007, 1.269, 14.03], [-5.959, 1.488, 14.004], [-8.017, 5.741, 14.105], [-4.86, 4.766, 16.256], [-11.125, 4.772, 16.26], [-7.99, 4.715, 16.343], [-1.979, 2.084, 16.348], [-10.838, 1.987, 16.33], [-5.142, 1.98, 16.334], [-1.967, 4.796, 16.53], [-7.986, 1.994, 16.663], [-3.514, 0.627, 17.902], [-0.439, 0.634, 17.906], [-3.598, 3.304, 17.925], [-0.357, 3.297, 17.928], [-9.558, 0.487, 17.944], [-9.622, 3.504, 17.943], [-6.362, 3.504, 17.945], [-6.427, 0.485, 17.947], [-1.975, 4.799, 19.432], [-7.994, 4.799, 19.451], [-7.993, 1.99, 19.476], [-1.981, 1.99, 19.467], [-11.082, 4.834, 19.523], [-4.901, 4.836, 19.519], [-10.956, 1.958, 19.545], [-5.023, 1.96, 19.549], [-7.99, 1.972, 21.966], [-4.982, 1.98, 22.014], [-1.975, 1.974, 21.97], [-10.994, 1.979, 22.008], [-7.993, 4.812, 21.964], [-4.971, 4.809, 21.998], [-1.972, 4.814, 21.944], [-11.005, 4.809, 22.002], [-6.48, 0.563, 23.54], [-3.481, 0.559, 23.543], [-0.467, 0.562, 23.542], [-9.507, 0.566, 23.543], [-6.487, 3.397, 23.54], [-3.474, 3.402, 23.543], [-0.474, 3.399, 23.541], [-9.5, 3.394, 23.543], [-7.999, 1.977, 25.078], [-4.982, 1.98, 25.129], [-1.967, 1.977, 25.077], [-11.003, 1.98, 25.142], [-7.988, 4.817, 25.062], [-4.984, 4.812, 25.12], [-1.978, 4.817, 25.073], [-11.001, 4.812, 25.123]]}, "structure_relaxed_in_r2scan": {"lattice_angstrom": [[0.0, 5.671, 0.0], [-12.029, 0.0, 0.0], [5.01, 0.003, 44.976]], "species": ["Ga", "Ga", "Ga", "Ga", "Ga", "Ga", "Ga", "Ga", "Cu", "Cu", "Cu", "Cu", "Cu", "Cu", "Cu", "Cu", "Ga", "Ga", "Ga", "Ga", "Ga", "Ga", "Ga", "Ga", "Ga", "Ga", "Ga", "As", "As", "As", "As", "As", "As", "Ga", "Ga", "Ga", "Ga", "Ga", "Ga", "As", "As", "As", "Ga", "As", "Ga", "As", "Ga", "As", "Ga", "As", "Ga", "As", "Ga", "As", "Ga", "As", "Ga", "As", "Ga", "As", "Ga", "As", "Ga", "As", "Ga", "As", "Ga", "As", "Ga", "As", "Ga", "As", "Ga", "As", "Ga", "As", "Ga", "As", "Ga", "As", "Ga", "As", "Ga", "As", "As", "As", "As", "Ga", "Ga", "Ga", "Ga", "Ga", "Ga", "As", "As", "As", "As", "As", "As", "Ga", "Ga", "Ga", "Ga", "Ga", "As", "As", "As", "Ga", "Ga", "Ga", "Ga", "Ga", "Ga", "Ga", "Ga", "Ga", "Cu", "Cu", "Cu", "Cu", "Cu", "Cu", "Cu", "Cu", "Ga", "Ga", "Ga", "Ga", "Ga", "Ga", "Ga", "Ga", "Ga", "Ga", "Ga", "Ga", "Ga", "Ga", "Ga", "Ga", "Cu", "Cu", "Cu", "Cu", "Cu", "Cu", "Cu", "Cu", "Ga", "Ga", "Ga", "Ga", "Ga", "Ga", "Ga", "Ga"], "cartesian_positions_angstrom": [[-0.928, 4.815, -17.514], [-7.093, 4.812, -17.522], [-1.104, 1.982, -17.507], [-6.91, 1.98, -17.499], [-10.03, 4.829, -17.476], [-4.007, 4.789, -17.376], [-10.024, 2.025, -17.357], [-4.002, 1.96, -17.433], [-8.384, 0.698, -15.948], [-8.348, 3.291, -15.913], [-11.658, 0.708, -15.945], [-11.694, 3.29, -15.912], [-2.37, 0.43, -15.929], [-5.639, 0.424, -15.935], [-2.361, 3.493, -15.882], [-5.654, 3.494, -15.889], [-10.024, 4.815, -14.851], [-4.012, 1.956, -14.776], [-10.011, 1.927, -14.41], [-3.996, 4.863, -14.424], [-0.766, 4.875, -14.316], [-7.241, 4.869, -14.318], [-1.196, 1.907, -14.245], [-6.814, 1.903, -14.246], [-10.03, 2.885, -12.108], [-1.909, 2.707, -11.995], [-6.126, 2.701, -11.995], [-4.02, 4.081, -12.063], [-7.981, 4.332, -11.988], [-0.052, 4.328, -11.983], [-10.028, 1.493, -10.048], [-2.037, 1.374, -9.98], [-5.992, 1.374, -9.978], [-4.014, 5.595, -10.074], [-12.021, 5.738, -9.998], [-8.036, 5.736, -9.999], [-10.026, 2.852, -8.014], [-2.013, 2.839, -8.013], [-6.011, 2.838, -8.012], [-8.025, 4.261, -8.026], [-12.028, 4.261, -8.026], [-4.012, 4.246, -8.021], [0.0, 0.0, -6.015], [-2.005, 1.418, -6.015], [-8.019, 0.0, -6.015], [-10.024, 1.418, -6.015], [-4.01, 0.0, -6.015], [-6.015, 1.418, -6.015], [-10.024, 2.835, -4.01], [0.0, 4.253, -4.01], [-6.015, 2.835, -4.01], [-8.019, 4.253, -4.01], [-2.005, 2.835, -4.01], [-4.01, 4.253, -4.01], [-8.019, 0.0, -2.005], [-10.024, 1.418, -2.005], [-4.01, 0.0, -2.005], [-6.015, 1.418, -2.005], [0.0, 0.0, -2.005], [-2.005, 1.418, -2.005], [-6.015, 2.835, 0.0], [-8.019, 4.253, 0.0], [-2.005, 2.835, 0.0], [-4.01, 4.253, 0.0], [-10.024, 2.835, 0.0], [-12.029, 4.253, 0.0], [-4.01, 0.0, 2.005], [-6.015, 1.418, 2.005], [0.0, 0.0, 2.005], [-2.005, 1.418, 2.005], [-8.019, 0.0, 2.005], [-10.024, 1.418, 2.005], [-2.005, 2.835, 4.01], [-4.01, 4.253, 4.01], [-10.024, 2.835, 4.01], [-12.029, 4.253, 4.01], [-6.015, 2.835, 4.01], [-8.019, 4.253, 4.01], [0.0, 0.0, 6.015], [-2.005, 1.418, 6.015], [-8.019, 0.0, 6.015], [-10.024, 1.418, 6.015], [-4.01, 0.0, 6.015], [-6.015, 1.418, 6.015], [-12.023, 4.253, 8.014], [-4.011, 4.254, 8.014], [-8.017, 4.256, 8.027], [-2.003, 2.84, 8.024], [-6.014, 2.832, 8.023], [-10.02, 2.832, 8.023], [-3.999, 5.672, 10.016], [-12.029, 5.671, 10.017], [-8.014, 5.689, 10.026], [-1.999, 1.41, 10.029], [-6.011, 1.427, 10.037], [-10.017, 1.426, 10.037], [-3.97, 4.21, 11.988], [-0.017, 4.208, 11.986], [-8.009, 4.328, 12.06], [-6.016, 2.903, 12.01], [-10.002, 2.899, 12.013], [-1.994, 2.757, 12.083], [-4.095, 5.543, 14.005], [-11.906, 5.529, 14.009], [-10.052, 1.493, 14.002], [-1.981, 1.243, 14.075], [-5.949, 1.498, 14.0], [-8.0, 5.719, 14.12], [-4.797, 4.746, 16.262], [-11.211, 4.74, 16.263], [-8.003, 4.756, 16.421], [-1.991, 2.035, 16.435], [-10.78, 2.026, 16.338], [-5.226, 2.032, 16.338], [-1.975, 4.784, 16.79], [-7.994, 1.987, 16.876], [-3.616, 0.657, 17.9], [-0.345, 0.658, 17.911], [-3.621, 3.267, 17.948], [-0.347, 3.26, 17.96], [-9.66, 0.455, 17.932], [-9.639, 3.535, 17.965], [-6.355, 3.544, 17.968], [-6.335, 0.456, 17.936], [-1.986, 4.796, 19.459], [-7.995, 4.852, 19.384], [-7.985, 1.992, 19.506], [-1.982, 1.961, 19.402], [-11.103, 4.82, 19.522], [-4.882, 4.823, 19.527], [-10.924, 1.972, 19.543], [-5.054, 1.976, 19.536], [-8.001, 1.973, 21.991], [-4.997, 1.978, 22.011], [-1.987, 1.973, 21.965], [-10.997, 1.975, 22.02], [-7.999, 4.813, 21.94], [-4.978, 4.812, 22.014], [-1.984, 4.813, 21.971], [-11.023, 4.805, 22.008], [-6.486, 0.559, 23.501], [-3.493, 0.569, 23.507], [-0.476, 0.557, 23.503], [-9.504, 0.548, 23.499], [-6.498, 3.395, 23.51], [-3.488, 3.385, 23.512], [-0.48, 3.392, 23.507], [-9.5, 3.404, 23.504], [-8.008, 1.977, 24.988], [-4.99, 1.978, 25.07], [-1.964, 1.972, 24.996], [-11.004, 1.976, 25.036], [-7.991, 4.812, 24.993], [-4.987, 4.811, 25.019], [-1.989, 4.812, 24.983], [-11.002, 4.809, 25.044]]}}], "notes_on_the_results": {"notes": ["the chemical potentials given are in the middle of the range that the two crystals allow; the search could add or remove atoms at those, as if from a reservoir, and the interface energy includes what that gained; had the two crystals been their only source, with pure elements left over, the same cells would give about 0.8 J/m², or less if those elements reacted in turn", "the calculated gap is 0.2 to 0.4 eV narrower than the measured one"]}, "run_times": ["structure search with the learned potential PET-MAD, 5 runs (94 to 200 atoms): 366 to 936 s each on 16 vCPUs (AMD EPYC, Intel Xeon).", "r²SCAN relaxation in our DFT code, 3 runs (94 to 156 atoms): 72 to 301 s each on 16 vCPUs (AMD EPYC, Intel Xeon).", "r²SCAN single point in our DFT code (94 atoms): 493 s on 16 vCPUs (AMD EPYC).", "r²SCAN relaxation in our DFT code (200 atoms): 490 s on 60 vCPUs (AMD EPYC).", "r²SCAN single point in our DFT code, 2 runs (156 to 200 atoms): 165 to 192 s each on 60 vCPUs (AMD EPYC).", "r²SCAN single point in our DFT code (100 atoms): 298 s on 16 vCPUs (Intel Xeon)."]}